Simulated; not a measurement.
{"formula": "Na2LiAgI4", "space_group": "Pmn2_1", "property": "orbital make-up of the electronic states", "method": {"name": "r²SCAN+rVV10, with Löwdin's projections of the states", "program": "our DFT code", "known_error": "In our tests on 61 crystals, our DFT code and VASP agreed within 0.05 eV on a centre and 1 point on a share nine times in ten, but another choice of orbitals often changes a share by 10 to 60% of itself, and typically moves a centre by 0.1 eV, or by 0.3 for an early metal's d and 0.7 for a metal's p."}, "notes": ["Our DFT code projects the states on free atoms' orbitals, made orthogonal by Löwdin's method, and our own script averages over energy, so counts and shares are approximate.", "A shell's centre is the mean energy of the middle 80% of its filled states, over all its element's atoms, and its marks are the means around their 10% and 90% points. Its count includes its share of the bonds, so a formally empty shell has one too.", "Energies are from the valence-band top, and states are counted down to −12 eV, or −17 for I 5p. A shell may have gaps between its marks, so its centre is a mean and needn't be a level. Weight in a distant band can pull a mark far out, and the centre too.", "The shares of the highest filled and the lowest empty state are means over any states that are degenerate with them. Those within 0.3 eV can differ, since a flatter band nearby can outweigh that state.", "These states are calculated without spin–orbit coupling, which would split I 5p.", "The remaining notes are on the crystal's structure and ground state.", "r²SCAN+rVV10 puts Cu's and Ag's filled d levels too high, so such a compound's gap is typically 1 to 2 eV too narrow, and can close.", "With spin–orbit coupling a gap in r²SCAN+rVV10 is usually too narrow, so it needn't be nearer the real one than the gap without."], "caution": "Some of these results are doubtful; see the notes after them.", "values": {"filled_shells": {"Ag 4d": {"electrons_per_atom": 10.0, "centre_eV": -2.11, "lower_mark_eV": -2.8, "upper_mark_eV": -0.3}, "I 5p": {"electrons_per_atom": 5.7, "centre_eV": -1.29, "lower_mark_eV": -2.6, "upper_mark_eV": -0.2}}, "shares_within_0.3_eV_of_the_valence_band_top_percent": {"I 5p": 73, "Ag 4d": 25, "the rest": 2}, "shares_within_0.3_eV_of_the_conduction_band_bottom_percent": {"I 5p": 6, "the rest": 94}, "shares_of_the_highest_filled_state_percent": {"I 5p": 78, "Ag 4d": 21, "the rest": 1}, "shares_of_the_lowest_empty_state_percent": {"I 5p": 3, "the rest": 97}}, "structure": {"cell": {"a": 9.369, "b": 8.381, "c": 7.719}, "sites": [["Na", "4b", 0.2501, 0.1788, 0], ["Li", "2a", 0, 0.3328, 0.4938], ["Ag", "2a", 0, 0.6675, 0.9933], ["I", "2a", 0, 0.3563, 0.8483], ["I", "2a", 0, 0.6352, 0.3605], ["I", "4b", 0.2451, 0.1713, 0.394]], "relaxed_in": "r²SCAN+rVV10", "starting_structure": "a calculated one from the Alexandria database"}, "ground_state": {"method": "r²SCAN+rVV10", "program": "our DFT code", "energy_above_hull_meV_per_atom": 71, "magnetic_order": "none"}, "notes_on_the_results": {"notes": ["The rest of the states lies in shells that aren't named, such as most elements' outer s, or in no orbital, as between the atoms. At the conduction-band bottom it is so large that the named shells are a poor description. Most metals' empty p shells aren't projected on, so their neighbours' counts and shares take in part of that weight."]}, "run_times": {"this_property": ["Our DFT code, r²SCAN+rVV10 single point with density of states (16 atoms, 36 k-points, 294-point k-mesh for the density of states): 82 s on 16 vCPUs (Intel Xeon)."]}}